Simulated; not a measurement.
{"formula": "MgB3O3(OH)5·5H2O", "space_group": "P-1", "property": "electric field gradients and quadrupole couplings", "method": {"name": "r²SCAN+rVV10", "program": "dft", "known_error": "In our tests on 74 crystals, 83 quadrupole couplings of various elements lay typically 10% from the measured ones, and within 25% four times in five, though small ones can be far off."}, "notes": ["The gradients are for atoms at rest. Vzz is the tensor's principal value of largest size. A coupling is the size of eQVzz/h, for the isotope's tabulated quadrupole moment Q (Stone, IAEA, INDC(NDS)-0833, 2021). A site's number counts its element's sites in the structure's order.", "Our tests had no ²H. Where water or a CH₃, NH₃ or NH₄ group turns, a measured coupling is an average, and can be far smaller.", "The remaining notes are on the crystal's structure and ground state.", "The gap in r²SCAN+rVV10 is typically 20 to 30% too narrow, by our tests."], "caution": "Some of these results are doubtful; see the notes after them.", "structure": {"cell": {"a": 6.376, "b": 8.246, "c": 10.443, "alpha": 105.75, "beta": 99.14, "gamma": 109.24}, "sites": [["Mg", "2i", 0.1958, 0.3463, 0.2689], ["H", "2i", 0.0419, 0.7226, 0.19], ["H", "2i", 0.0292, 0.297, 0.4659], ["H", "2i", 0.0819, 1.0179, 0.8743], ["H", "2i", 0.1364, 0.5468, 0.7599], ["H", "2i", 0.1737, 0.2508, 0.7664], ["H", "2i", 0.146, 0.9044, 0.4017], ["H", "2i", 0.1947, 0.0271, 0.1647], ["H", "2i", 0.1824, 0.7269, -0.0005], ["H", "2i", 0.2294, 0.2285, 0.4788], ["H", "2i", 0.2441, 0.5227, 0.0819], ["H", "2i", 0.2898, 0.3373, 0.0295], ["H", "2i", 0.3177, 0.6883, 0.4536], ["H", "2i", 0.377, 0.5336, 0.616], ["H", "2i", 0.4239, 0.7055, 0.3281], ["H", "2i", 0.4054, 0.1216, 1.028], ["B", "2i", 0.3064, 0.9833, 0.6027], ["B", "2i", 0.3522, 0.7678, 0.7265], ["B", "2i", 0.4957, 0.8835, 0.1456], ["O", "2i", 0.0492, 0.2897, 0.7427], ["O", "2i", 0.0743, 0.0721, 0.1826], ["O", "2i", 0.1431, 0.6681, 0.7641], ["O", "2i", 0.1937, 0.3327, 0.4697], ["O", "2i", 0.213, 0.3999, 0.0875], ["O", "2i", 0.2434, 0.0151, 0.4826], ["O", "2i", 0.2573, 0.7417, 0.0927], ["O", "2i", 0.2659, 0.8091, 0.6001], ["O", "2i", 0.3331, 0.6186, 0.3661], ["O", "2i", 0.3614, 0.1553, 0.9468], ["O", "2i", 0.4064, 0.1318, 0.7218], ["O", "2i", 0.4755, 0.6493, 0.6907], ["O", "2i", 0.4901, 0.0636, 0.1655]], "relaxed_in": "r²SCAN+rVV10", "starting_structure": "a measured one from the Crystallography Open Database"}, "values": {"sites": {"Mg": {"Vzz_1e21_V_per_m2": -0.88, "asymmetry": 0.59, "isotope": "25Mg", "quadrupole_coupling_size_MHz": 4.24, "highest_NQR_line_MHz": 1.2}, "H1": {"Vzz_1e21_V_per_m2": 3.27, "asymmetry": 0.11, "isotope": "2H", "quadrupole_coupling_size_MHz": 0.226, "highest_NQR_line_MHz": 0.176}, "H2": {"Vzz_1e21_V_per_m2": 3.33, "asymmetry": 0.13, "isotope": "2H", "quadrupole_coupling_size_MHz": 0.23, "highest_NQR_line_MHz": 0.18}, "H3": {"Vzz_1e21_V_per_m2": 2.95, "asymmetry": 0.13, "isotope": "2H", "quadrupole_coupling_size_MHz": 0.204, "highest_NQR_line_MHz": 0.16}, "H4": {"Vzz_1e21_V_per_m2": 3.67, "asymmetry": 0.11, "isotope": "2H", "quadrupole_coupling_size_MHz": 0.253, "highest_NQR_line_MHz": 0.197}, "H5": {"Vzz_1e21_V_per_m2": 3.95, "asymmetry": 0.09, "isotope": "2H", "quadrupole_coupling_size_MHz": 0.273, "highest_NQR_line_MHz": 0.211}, "H6": {"Vzz_1e21_V_per_m2": 3.15, "asymmetry": 0.07, "isotope": "2H", "quadrupole_coupling_size_MHz": 0.218, "highest_NQR_line_MHz": 0.167}, "H7": {"Vzz_1e21_V_per_m2": 3.51, "asymmetry": 0.1, "isotope": "2H", "quadrupole_coupling_size_MHz": 0.242, "highest_NQR_line_MHz": 0.188}, "H8": {"Vzz_1e21_V_per_m2": 4.04, "asymmetry": 0.07, "isotope": "2H", "quadrupole_coupling_size_MHz": 0.279, "highest_NQR_line_MHz": 0.214}, "H9": {"Vzz_1e21_V_per_m2": 3.35, "asymmetry": 0.1, "isotope": "2H", "quadrupole_coupling_size_MHz": 0.231, "highest_NQR_line_MHz": 0.179}, "H10": {"Vzz_1e21_V_per_m2": 3.18, "asymmetry": 0.12, "isotope": "2H", "quadrupole_coupling_size_MHz": 0.22, "highest_NQR_line_MHz": 0.171}, "H11": {"Vzz_1e21_V_per_m2": 3.31, "asymmetry": 0.13, "isotope": "2H", "quadrupole_coupling_size_MHz": 0.229, "highest_NQR_line_MHz": 0.179}, "H12": {"Vzz_1e21_V_per_m2": 3.44, "asymmetry": 0.15, "isotope": "2H", "quadrupole_coupling_size_MHz": 0.238, "highest_NQR_line_MHz": 0.187}, "H13": {"Vzz_1e21_V_per_m2": 3.43, "asymmetry": 0.12, "isotope": "2H", "quadrupole_coupling_size_MHz": 0.237, "highest_NQR_line_MHz": 0.185}, "H14": {"Vzz_1e21_V_per_m2": 3.31, "asymmetry": 0.15, "isotope": "2H", "quadrupole_coupling_size_MHz": 0.229, "highest_NQR_line_MHz": 0.18}, "H15": {"Vzz_1e21_V_per_m2": 3.05, "asymmetry": 0.1, "isotope": "2H", "quadrupole_coupling_size_MHz": 0.211, "highest_NQR_line_MHz": 0.164}, "B1": {"Vzz_1e21_V_per_m2": 2.52, "asymmetry": 0.08, "Vzz_axis": "at 89° to its shortest bond (to O)", "isotope": "11B", "quadrupole_coupling_size_MHz": 2.47, "highest_NQR_line_MHz": 1.24}, "B2": {"Vzz_1e21_V_per_m2": 0.56, "asymmetry": 0.89, "Vzz_axis": "towards a neighbouring O", "isotope": "11B", "quadrupole_coupling_size_MHz": 0.548, "highest_NQR_line_MHz": 0.308}, "B3": {"Vzz_1e21_V_per_m2": 0.37, "asymmetry": 0.52, "Vzz_axis": "towards a neighbouring O", "isotope": "11B", "quadrupole_coupling_size_MHz": 0.364, "highest_NQR_line_MHz": 0.19}, "O1": {"Vzz_1e21_V_per_m2": -12.4, "asymmetry": 0.98, "isotope": "17O", "quadrupole_coupling_size_MHz": 7.68, "highest_NQR_line_MHz": 2.04}, "O2": {"Vzz_1e21_V_per_m2": -13.0, "asymmetry": 0.84, "isotope": "17O", "quadrupole_coupling_size_MHz": 8.02, "highest_NQR_line_MHz": 2.18}, "O3": {"Vzz_1e21_V_per_m2": 11.7, "asymmetry": 0.86, "isotope": "17O", "quadrupole_coupling_size_MHz": 7.25, "highest_NQR_line_MHz": 1.96}, "O4": {"Vzz_1e21_V_per_m2": -11.9, "asymmetry": 0.9, "isotope": "17O", "quadrupole_coupling_size_MHz": 7.37, "highest_NQR_line_MHz": 1.98}, "O5": {"Vzz_1e21_V_per_m2": -13.4, "asymmetry": 0.78, "isotope": "17O", "quadrupole_coupling_size_MHz": 8.26, "highest_NQR_line_MHz": 2.27}, "O6": {"Vzz_1e21_V_per_m2": 10.4, "asymmetry": 0.45, "isotope": "17O", "quadrupole_coupling_size_MHz": 6.42, "highest_NQR_line_MHz": 1.86}, "O7": {"Vzz_1e21_V_per_m2": 12.0, "asymmetry": 0.79, "isotope": "17O", "quadrupole_coupling_size_MHz": 7.4, "highest_NQR_line_MHz": 2.03}, "O8": {"Vzz_1e21_V_per_m2": 7.48, "asymmetry": 0.19, "isotope": "17O", "quadrupole_coupling_size_MHz": 4.63, "highest_NQR_line_MHz": 1.38}, "O9": {"Vzz_1e21_V_per_m2": -13.9, "asymmetry": 0.75, "isotope": "17O", "quadrupole_coupling_size_MHz": 8.6, "highest_NQR_line_MHz": 2.37}, "O10": {"Vzz_1e21_V_per_m2": -9.72, "asymmetry": 0.99, "isotope": "17O", "quadrupole_coupling_size_MHz": 6.01, "highest_NQR_line_MHz": 1.59}, "O11": {"Vzz_1e21_V_per_m2": 7.58, "asymmetry": 0.09, "isotope": "17O", "quadrupole_coupling_size_MHz": 4.69, "highest_NQR_line_MHz": 1.41}, "O12": {"Vzz_1e21_V_per_m2": -11.5, "asymmetry": 0.96, "isotope": "17O", "quadrupole_coupling_size_MHz": 7.14, "highest_NQR_line_MHz": 1.9}, "O13": {"Vzz_1e21_V_per_m2": 9.25, "asymmetry": 0.77, "isotope": "17O", "quadrupole_coupling_size_MHz": 5.72, "highest_NQR_line_MHz": 1.57}}}, "ground_state": {"method": "r²SCAN+rVV10", "program": "dft", "energy_above_hull_meV_per_atom": 0, "magnetic_order": "none"}, "notes_on_the_results": {"notes": ["By Löwdin's projections, B1's p orbital along the axis of Vzz holds 0.53 electrons, and the two across it 0.61 each on average; B2's p orbital along the axis of Vzz holds 0.57 electrons, and the two across it 0.58 each on average; B3's p orbital along the axis of Vzz holds 0.56 electrons, and the two across it 0.59 each on average. These counts move charge from anions to cations, so they compare only between sites with like neighbours, and to about 0.03 electron. In our tests an imbalance of under 0.2 electron followed the gradient poorly.", "Where the asymmetry is near 1, Vzz's sign and axis say little.", "The remaining notes are on the crystal's structure and ground state.", "Learned potentials relaxed some other structures of this formula and put them higher, and DFT didn't calculate them, so one may still be lower."]}, "run_times": {"this_property": ["r²SCAN+rVV10 single point with electric field gradients (64 atoms, 96 k-points): 23 s on 16 vCPUs (AMD EPYC).", "r²SCAN+rVV10 single point (64 atoms, 96 k-points): 49 s on 16 vCPUs (AMD EPYC).", "Together these used 19 vCPU-minutes."]}}